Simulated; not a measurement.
{"formula": "TiAuGa2", "space_group": "P4/mmm", "property": "relaxed structure and formation energy", "method": {"name": "r²SCAN", "program": "our DFT code", "known_error": "On alloys and other crystals with few anions or none in our tests, it missed measured formation enthalpies by 0.05 eV per atom and volumes by 1.5% on average. Its competing phases and elements may have used one too. Put on one zero, their energies agreed within 0.13 meV per atom in nine of ten, but about one magnetic run in fifty ended in another state."}, "notes": ["A learned potential took the relaxation's first steps, and DFT finished it. No distortion of lower symmetry was looked for, except any that an order of spins or orbitals brings, so the crystal may be unstable against one.", "The values with spin–orbit coupling rest on a further run, with no atom moved. All the others leave it out. In our tests on six compounds, our DFT code and VASP differed by 0.01 eV per atom on average in the coupling's effect on the formation energy.", "The hull is built from a list of measured and predicted phases of these elements, in the same method. Most of those were relaxed by a learned potential and then loosely by DFT, which in a few left the potential's cell as it was.", "In our tests the cohesive energies of 22 transition metals missed by 0.4 eV per atom on average, and a compound carries its elements' errors in proportion.", "The states at the Fermi level are averaged over about 0.1 eV.", "The formation energy is relative to ω-Ti (lower in r²SCAN than its usual form), fcc Au and α-Ga.", "Our list of phases has no other structure of this formula, so none was compared."], "values": {"formation_energy_eV_per_atom": -0.424, "energy_above_hull_meV_per_atom": 0, "cohesive_energy_eV_per_atom": 3.87, "band_gap_eV": 0.0, "states_at_fermi_level_per_eV_per_atom": 0.46, "unenhanced_sommerfeld_coefficient_mJ_per_K2_per_mol_of_atoms": 1.08, "density_g_per_cm3": 10.04, "volume_Å3_per_atom": 15.88, "magnetic_order": "none", "formation_energy_with_spin_orbit_eV_per_atom": -0.438, "band_gap_with_spin_orbit_eV": 0.0, "states_at_fermi_level_with_spin_orbit_per_eV_per_atom": 0.45, "dimensions_of_bonding": 3, "is_polar": false, "nearest_neighbours_Å": {"Au–Ga": 2.8, "Ti–Ga": 2.8}, "neighbours": {"Ti": "8 Ga at 2.80 Å and 4 Au at 2.88 Å [cuboctahedron]", "Au": "8 Ga at 2.80 Å and 4 Ti at 2.88 Å [cuboctahedron]", "Ga": "4 Ti at 2.80 Å, 4 Au at 2.80 Å and 4 Ga at 2.88 Å [cuboctahedron]"}, "shortest_distances_of_other_pairs_Å": {"Ti–Ti": 3.84, "Au–Au": 3.84}, "lowest_mixture_of_other_formulas": [{"formula": "TiAuGa", "space_group": "P6_3mc", "share_of_atoms": 0.5, "formation_energy_eV_per_atom": -0.489, "structure_is_from": "our own calculations"}, {"formula": "AuGa2", "space_group": "Fm-3m", "share_of_atoms": 0.25, "formation_energy_eV_per_atom": -0.225, "structure_is_from": "the Materials Project"}, {"formula": "TiGa2", "space_group": "I4_1/amd", "share_of_atoms": 0.25, "formation_energy_eV_per_atom": -0.483, "structure_is_from": "the Materials Project"}], "energy_above_that_mixture_meV_per_atom": -2}, "structure": {"cell": {"a": 4.067, "c": 3.842}, "sites": [["Ti", "1a", 0, 0, 0], ["Au", "1c", 0.5, 0.5, 0], ["Ga", "2e", 0, 0.5, 0.5]], "relaxed_in": "r²SCAN", "before_relaxation": {"source": "a calculated one from the Open Quantum Materials Database", "space_group": "P4/mmm", "cell": {"a": 4.097, "c": 3.873}, "sites": [["Ti", "1a", 0, 0, 0], ["Au", "1c", 0.5, 0.5, 0], ["Ga", "2e", 0, 0.5, 0.5]]}}, "notes_on_the_results": {"notes": ["The relaxed crystal is itself among the listed phases, one from OQMD.", "No lower state came from starting with parallel or opposed spins."]}, "run_times": {"relaxation_and_ground_state": ["The learned potential PET-MAD, first guess at the structure, which DFT may not use (4 atoms): 15 s on 4 vCPUs (Intel Xeon).", "Our DFT code, r²SCAN single point, 13 runs: from 3 s (4 atoms, 588 k-points, light settings) to 10 s (8 atoms, 252 k-points, spin-polarised, light settings) on 4 vCPUs, summing to 76 s.", "Our DFT code, r²SCAN relaxation (4 atoms, 588 k-points, 6 steps): 6 s on 4 vCPUs (AMD EPYC).", "Our DFT code, r²SCAN relaxation (4 atoms, 3,072 k-points, 4 steps): 10 s on 16 vCPUs (Intel Xeon).", "Our DFT code, r²SCAN single point with band energies (4 atoms, 686 k-points, bands at 307 k-points): 8 s on 4 vCPUs (Intel Xeon 6975P-C).", "Our DFT code, r²SCAN single point with density of states (4 atoms, 2,304 k-points): 11 s on 4 vCPUs (Intel Xeon 6975P-C).", "Our DFT code, r²SCAN+SOC single point with density of states (4 atoms, 2,304 k-points): 22 s on 4 vCPUs (Intel Xeon 6975P-C).", "Together these used 12 vCPU-minutes."]}}